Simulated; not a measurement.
{"material": "amorphous SiO₂/largely crystalline HfO₂ with an oxide layer of 75% V and 25% Be", "family": "dipole layers between amorphous silica and largely crystalline hafnia", "design": {"dopant": "Be", "codopant": "V", "share": 75}, "added_cations_1e14_per_cm2": {"Be": 1.81, "V": 5.44}, "method": "Learned potentials made this structure. NEP89 quenched the two films, and PET-MAD relaxed them, and then, with every mass set to 25 u, melted the middle of the stack at 5000 K, held it at 3200 K for 4.5 ps, cooled it to 1400 K in 9 ps and then to 100 K, and relaxed it. r²SCAN at 500 eV (PAW, Γ point, dipole correction) then relaxed it for up to 12 steps, towards 0.12 eV/Å. Atoms tagged 0 stayed where the potentials put them, and those tagged 2 moved as one body. The undoped stacks' and crystalline oxides' values were calculated beforehand in the DFT code, with the same PAW files. A threshold shift is the vacuum step of a blank, which is the same stack with a layer of HfO₂, less this stack's.", "check_against_measurements": "This method missed its check: for six elements, differences between mean shifts were 0.32 V off, where 0.25 was allowed and predicting no change gives 0.44. That supports a large change's direction, and not its size. The other quantities are unchecked. No measured shift was compared for Be. No measured shift was compared for V.", "limits": "There is no silicon channel, gate metal or fixed charge, and the layer was put at the interface by hand. The potentials have no explicit long-range electrostatics. PET-MAD's energies favour large dipoles more than r²SCAN's do, so it probably exaggerates differences between layers. The slab's free faces can set its gap. The melt's height is fixed by an assumed volume for each oxide, which the added thickness mostly repeats.", "note": "This is one small glass. Its step scatters from glass to glass by 0.6 to 1.2 V, depending on the layer, so only the mean of many is a prediction. A state's shares are as the DFT code divides it among the atoms, and another division would give other shares.", "zero_of_the_shifts": "The blank only adds HfO₂ to HfO₂, which should shift nothing, yet its vacuum step lies 0.26 ± 0.05 V from that of the stack with no layer, for an unknown cause. So the zero of these shifts is unsure by about that much, and those from the blank were mostly more negative than the measured ones.", "threshold_shift_of_all_cells_V": {"mean": 0.0, "standard_error": 0.072, "cells": 127, "mean_from_the_stack_with_no_layer": 0.265}, "r2SCAN": {"vacuum_step_hafnia_less_silica_eV": -0.254, "slab_gap_eV": 2.062, "highest_filled_state_shares": {"O": 0.95, "Si": 0.0, "Hf": 0.05, "V": 0.0, "Be": 0.0}, "lowest_empty_state_shares": {"O": 0.27, "Si": 0.01, "Hf": 0.02, "V": 0.7, "Be": 0.0}, "threshold_shift_V": -1.24, "largest_force_left_eV_per_angstrom": 0.388, "dopants": {"Be": {"effective_coordination_number": 3.13, "oxygen_bond_angstrom": 1.592, "share_of_its_oxygens_on_Si": 0.0, "share_of_its_oxygens_on_Hf": 0.67}, "V": {"effective_coordination_number": 4.0, "oxygen_bond_angstrom": 1.722, "share_of_its_oxygens_on_Si": 0.12, "share_of_its_oxygens_on_Hf": 0.75}}, "Si_O_Si_bridges": 44, "oxygens_on_one_Si": 8, "O_O_bonds": 0}, "HSE06_on_that_structure": {"vacuum_step_hafnia_less_silica_eV": -0.321, "slab_gap_eV": 3.215}, "structure_from_the_learned_potentials": {"cell_angstrom": [10.5, 10.5, 30.0], "elements": "O Si Si O O Si Si O O Si O O Si O O O O O Si O O O O O O O O O Si O O Si O O O Si Si O O O Si O O O Si O O Si O O Si Si Si O Si O O O O Si O O Si Si Si O Si Si O O O O Hf Hf O Hf Hf O O O Hf Hf O O O O O O O O O O Hf O O O Hf Hf Hf O O O O O O Hf O Hf O O O O O O O O O Hf Hf Hf O O O Hf O O O Hf O O Hf Hf Hf O O Hf O O Hf O O Hf O Hf O O O V O V V O O V O O O V O O O O O V O O Be O Be", "tags": "1000101111101001001100001010101011101111000010000101110001101010001001101211121122121222121222211212211122211212112222212111111212112122221111221111111111111111111111111", "positions_angstrom": [[10.053, 0.072, 10.226], [2.773, 7.508, 6.349], [5.548, 6.995, 7.154], [3.584, 1.217, 8.094], [2.535, 1.175, 10.545], [3.217, 6.475, 8.86], [0.133, 5.005, 10.771], [2.833, 2.92, 12.476], [4.631, 10.089, 10.047], [4.389, 8.44, 15.419], [8.382, 2.484, 9.402], [2.497, 7.604, 7.949], [2.29, 1.423, 12.18], [8.548, 8.969, 6.192], [0.393, 4.509, 6.928], [7.975, 8.953, 15.486], [6.854, 7.806, 7.665], [10.115, 5.268, 9.291], [3.797, 0.925, 9.625], [2.205, 7.918, 12.569], [9.142, 8.653, 8.762], [6.147, 5.694, 6.392], [2.276, 0.732, 5.962], [8.913, 0.657, 7.729], [1.556, 4.266, 10.824], [10.33, 0.14, 5.584], [0.692, 1.23, 12.336], [8.212, 4.478, 7.635], [9.802, 0.628, 11.749], [4.796, 1.503, 5.812], [9.428, 4.142, 11.371], [2.027, 4.667, 6.882], [2.838, 6.756, 10.376], [5.62, 7.795, 16.362], [5.16, 1.894, 10.112], [0.05, 9.358, 9.182], [5.491, 3.577, 9.872], [4.098, 7.281, 14.297], [5.998, 0.373, 12.312], [1.127, 0.562, 19.624], [6.69, 4.342, 7.092], [7.545, 0.778, 5.468], [4.416, 7.71, 6.197], [2.776, 3.269, 6.472], [5.897, 0.341, 10.77], [5.593, 3.934, 8.235], [2.401, 5.958, 5.914], [9.656, 5.201, 7.744], [9.346, 6.672, 7.133], [8.626, 1.765, 11.806], [8.824, 0.057, 6.197], [2.974, 4.273, 11.63], [1.592, 7.457, 11.163], [1.032, 8.562, 10.16], [1.202, 10.078, 6.289], [2.55, 5.073, 8.37], [4.798, 6.534, 8.514], [0.366, 6.432, 11.485], [4.176, 4.236, 10.499], [6.364, 1.635, 6.225], [6.812, 3.782, 10.787], [6.475, 1.238, 7.807], [8.305, 3.092, 10.929], [3.366, 1.736, 6.579], [7.773, 1.135, 8.791], [0.888, 9.844, 7.88], [2.782, 6.716, 13.56], [8.456, 7.984, 7.457], [6.737, 3.186, 5.98], [3.269, 5.468, 12.641], [7.259, 0.132, 9.957], [1.851, 8.677, 5.696], [4.232, 8.183, 20.474], [4.598, 2.126, 24.106], [6.777, 3.775, 16.153], [6.184, 0.685, 19.292], [10.214, 6.027, 15.162], [2.847, 0.978, 24.53], [2.413, 7.217, 20.634], [8.137, 4.084, 13.645], [2.845, 10.043, 23.003], [6.35, 10.042, 23.001], [8.136, 0.041, 19.078], [4.597, 3.379, 22.524], [4.756, 9.539, 19.042], [6.35, 8.669, 24.471], [9.848, 8.668, 24.482], [8.108, 8.631, 22.519], [7.759, 8.132, 18.166], [2.845, 6.23, 24.531], [8.133, 6.24, 16.129], [4.598, 0.654, 22.715], [9.845, 4.788, 23.007], [8.097, 5.907, 22.711], [6.348, 0.977, 24.529], [0.139, 9.524, 15.238], [8.346, 3.465, 20.215], [4.597, 7.376, 24.103], [5.016, 1.06, 13.975], [1.089, 8.63, 22.519], [8.1, 3.381, 22.522], [8.652, 3.969, 18.217], [4.427, 6.421, 19.288], [6.539, 9.87, 20.92], [1.096, 0.658, 22.714], [2.844, 4.79, 23.009], [4.596, 5.904, 22.716], [1.072, 5.613, 20.336], [6.185, 4.76, 20.727], [6.349, 3.418, 24.477], [9.783, 9.79, 20.922], [8.099, 0.657, 22.711], [10.283, 9.406, 18.337], [9.799, 4.716, 20.918], [1.096, 3.379, 22.527], [2.843, 8.67, 24.471], [6.347, 6.229, 24.53], [8.099, 2.124, 24.105], [6.347, 4.791, 23.006], [4.486, 3.399, 20.319], [4.598, 8.629, 22.519], [4.21, 1.477, 20.028], [1.998, 3.435, 16.455], [8.147, 8.828, 20.233], [0.995, 4.726, 18.64], [4.096, 3.525, 18.298], [10.291, 7.238, 20.132], [8.099, 7.376, 24.102], [6.081, 1.299, 17.506], [9.843, 3.416, 24.481], [0.996, 8.792, 20.324], [3.042, 0.185, 19.034], [1.094, 7.377, 24.104], [2.882, 4.511, 20.87], [9.844, 6.225, 24.532], [9.848, 10.038, 23.005], [9.847, 0.973, 24.532], [1.095, 5.905, 22.716], [1.139, 8.687, 16.895], [9.468, 7.503, 13.875], [2.807, 1.128, 17.322], [0.058, 3.516, 17.441], [2.847, 3.419, 24.482], [1.096, 2.124, 24.109], [5.571, 3.123, 13.339], [9.522, 1.983, 19.994], [10.228, 1.478, 17.487], [3.409, 2.696, 16.925], [2.958, 8.662, 16.116], [7.347, 7.708, 16.613], [9.304, 9.096, 14.319], [3.232, 0.555, 13.115], [2.208, 8.824, 18.613], [9.986, 0.61, 18.913], [6.556, 2.464, 20.138], [1.539, 6.194, 14.432], [9.993, 4.209, 15.753], [6.025, 6.058, 19.534], [5.005, 9.814, 14.872], [6.906, 1.622, 14.886], [0.295, 6.977, 16.741], [6.73, 5.623, 18.102], [6.476, 7.443, 20.425], [6.899, 3.353, 14.371], [2.9, 9.716, 20.935], [9.262, 9.997, 12.801], [7.63, 4.71, 17.119], [4.51, 2.349, 15.641], [6.258, 2.19, 16.324]]}, "structure_after_r2SCAN": {"cell_angstrom": [10.5, 10.5, 30.0], "elements": "O Si Si O O Si Si O O Si O O Si O O O O O Si O O O O O O O O O Si O O Si O O O Si Si O O O Si O O O Si O O Si O O Si Si Si O Si O O O O Si O O Si Si Si O Si Si O O O O Hf Hf O Hf Hf O O O Hf Hf O O O O O O O O O O Hf O O O Hf Hf Hf O O O O O O Hf O Hf O O O O O O O O O Hf Hf Hf O O O Hf O O O Hf O O Hf Hf Hf O O Hf O O Hf O O Hf O Hf O O O V O V V O O V O O O V O O O O O V O O Be O Be", "tags": "1000101111101001001100001010101011101111000010000101110001101010001001101211121122121222121222211212211122211212112222212111111212112122221111221111111111111111111111111", "positions_angstrom": [[10.077, 0.052, 10.206], [2.773, 7.508, 6.349], [5.548, 6.995, 7.154], [3.584, 1.217, 8.094], [2.512, 0.998, 10.508], [3.217, 6.475, 8.86], [0.097, 4.88, 10.749], [2.815, 2.733, 12.404], [4.618, 9.968, 9.914], [4.322, 8.013, 15.417], [8.209, 2.439, 9.586], [2.497, 7.604, 7.949], [2.237, 1.256, 12.128], [8.548, 8.969, 6.192], [0.393, 4.509, 6.928], [7.975, 8.812, 15.453], [6.854, 7.806, 7.665], [10.115, 5.268, 9.291], [3.794, 0.832, 9.598], [2.162, 7.735, 12.62], [9.142, 8.653, 8.762], [6.147, 5.694, 6.392], [2.276, 0.732, 5.962], [8.913, 0.657, 7.729], [1.493, 4.082, 10.735], [10.33, 0.14, 5.584], [0.652, 1.13, 12.341], [8.212, 4.478, 7.635], [9.788, 0.478, 11.755], [4.796, 1.503, 5.812], [9.419, 4.029, 11.383], [2.027, 4.667, 6.882], [2.841, 6.74, 10.374], [5.568, 7.432, 16.345], [5.16, 1.775, 10.102], [0.05, 9.358, 9.182], [5.48, 3.485, 9.857], [3.978, 6.835, 14.353], [5.912, 0.159, 12.205], [1.174, -0.052, 19.74], [6.69, 4.342, 7.092], [7.545, 0.778, 5.468], [4.416, 7.71, 6.197], [2.776, 3.269, 6.472], [5.9, 0.175, 10.655], [5.593, 3.934, 8.235], [2.401, 5.958, 5.914], [9.656, 5.201, 7.744], [9.346, 6.672, 7.133], [8.573, 1.522, 11.826], [8.824, 0.057, 6.197], [2.904, 4.073, 11.53], [1.56, 7.366, 11.171], [0.971, 8.483, 10.183], [1.202, 10.078, 6.289], [2.55, 5.073, 8.37], [4.798, 6.534, 8.514], [0.388, 6.285, 11.486], [4.092, 4.058, 10.403], [6.364, 1.635, 6.225], [6.682, 3.74, 10.892], [6.475, 1.238, 7.807], [8.162, 3.014, 11.264], [3.366, 1.736, 6.579], [7.773, 1.135, 8.791], [0.888, 9.844, 7.88], [2.659, 6.431, 13.526], [8.456, 7.984, 7.457], [6.737, 3.186, 5.98], [3.178, 5.274, 12.527], [7.26, -0.004, 9.854], [1.851, 8.677, 5.696], [4.308, 7.569, 20.502], [4.625, 1.476, 24.142], [6.808, 3.164, 16.114], [6.212, 0.088, 19.295], [10.131, 5.74, 15.198], [2.874, 0.328, 24.566], [2.486, 6.588, 20.636], [7.817, 3.426, 13.101], [2.872, 9.393, 23.039], [6.377, 9.392, 23.037], [8.16, -0.502, 19.162], [4.625, 2.729, 22.56], [4.774, 8.938, 19.049], [6.377, 8.019, 24.507], [9.875, 8.018, 24.518], [8.136, 7.981, 22.556], [7.714, 7.656, 18.131], [2.872, 5.58, 24.568], [8.09, 6.174, 15.858], [4.625, 0.004, 22.752], [9.872, 4.138, 23.043], [8.124, 5.257, 22.748], [6.376, 0.327, 24.565], [0.142, 9.286, 15.298], [8.383, 2.792, 20.339], [4.624, 6.726, 24.139], [4.895, 0.571, 13.916], [1.116, 7.98, 22.556], [8.127, 2.731, 22.559], [8.643, 3.173, 18.288], [4.522, 5.84, 19.257], [6.516, 9.222, 20.93], [1.124, 0.008, 22.75], [2.871, 4.14, 23.046], [4.623, 5.254, 22.753], [1.105, 4.986, 20.36], [6.204, 4.159, 20.724], [6.376, 2.768, 24.514], [9.811, 9.153, 20.959], [8.127, 0.007, 22.747], [10.25, 8.866, 18.409], [9.833, 4.085, 20.947], [1.123, 2.729, 22.563], [2.87, 8.02, 24.507], [6.374, 5.579, 24.566], [8.127, 1.474, 24.141], [6.374, 4.141, 23.042], [4.518, 2.796, 20.375], [4.626, 7.979, 22.556], [4.24, 0.888, 20.052], [1.956, 2.85, 16.404], [8.171, 8.25, 20.234], [0.939, 4.129, 18.632], [4.057, 2.927, 18.308], [10.347, 6.602, 20.138], [8.126, 6.726, 24.138], [6.176, 0.717, 17.49], [9.87, 2.766, 24.517], [1.035, 8.153, 20.37], [3.073, -0.424, 19.105], [1.121, 6.727, 24.14], [2.899, 3.875, 20.891], [9.871, 5.575, 24.568], [9.875, 9.388, 23.041], [9.874, 0.323, 24.568], [1.122, 5.255, 22.752], [1.106, 8.329, 16.926], [9.494, 7.291, 13.897], [2.748, 0.583, 17.42], [0.043, 3.01, 17.353], [2.874, 2.769, 24.518], [1.124, 1.474, 24.145], [5.315, 2.773, 13.529], [9.553, 1.311, 20.244], [10.291, 0.984, 17.664], [3.355, 2.115, 16.96], [2.932, 8.343, 16.136], [7.315, 7.505, 16.513], [9.341, 8.886, 14.317], [3.111, 0.318, 13.065], [2.191, 8.265, 18.63], [10.044, 0.061, 19.064], [6.568, 1.843, 20.186], [1.404, 5.853, 14.337], [9.846, 3.899, 15.775], [6.114, 5.444, 19.506], [4.93, 9.326, 14.723], [6.858, 1.128, 14.702], [0.327, 6.593, 16.759], [6.856, 4.966, 18.09], [6.588, 6.794, 20.43], [6.785, 2.835, 14.294], [2.962, 9.081, 20.962], [9.352, 9.767, 12.774], [7.53, 3.761, 17.36], [4.525, 1.695, 15.733], [6.196, 1.587, 16.283]]}, "run_times": ["melt and quench of 2 cells with the learned potential PET-MAD, 64 runs (169 atoms): 3,076 to 5,686 s each on 4 vCPUs (AMD EPYC, Intel Xeon).", "r²SCAN relaxation, 127 runs (169 atoms): 107 to 1,197 s each on 16 vCPUs (AMD EPYC, Intel Xeon).", "HSE06 single point, 4 runs (169 atoms): 589 to 665 s each on 16 vCPUs (AMD EPYC)."]}